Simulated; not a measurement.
{"step": "OH* → H* + O*", "covered_by": "O*, 22 in the cell, or 20.5 a nm²", "face": "RuAl(100)", "about": "Part of a network of reactions for the thermal atomic layer deposition of RuAl on itself. The slab was cut from the crystal at rev-vdW-DF2's lattice (a = 2.993 Å), and is 8.8 Å thick, with its lowest 57% of atoms held and Al outermost. In rev-vdW-DF2 it had the lowest surface energy of 8 endings of 5 low-index faces that aren't polar, each in its smallest cell, at chemical potentials midway between those of the film's equilibria with its two neighbouring solids. In rev-vdW-DF2's tests of this slab with Cl, CO and an adatom, a finer k-mesh than the energies' moved an energy of adsorption by up to 0.02 eV (0.9%), a wider cell (where the site was the same) by 0.02 eV (0.9%), and more held layers by 0.02 eV (1.2%), where the percentages are of those energies' mean size.", "method": "Plane-wave PAW DFT in our DFT code. rev-vdW-DF2 made the structures and vibrations, from starts that learned potentials proposed, and r²SCAN+rVV10, optB88-vdW and RPBE are single points on those structures. optB88-vdW is close kin to rev-vdW-DF2, so their agreement shows little. RPBE has no dispersion, so it binds large fragments too weakly, to the slab and to each other. A star marks what is adsorbed. Energies are electronic, with no zero-point energy unless they say so. PET-MAD ran with D3 dispersion. The slab is Al48Ru36, with its lowest 48 atoms held, in a cell of 1.07 nm² by 25 Å, with a dipole correction. Its k-mesh is 2×2 shifted for structures and 3×3 for energies, which are extrapolated from a Gaussian smearing of 0.2 eV. Each energy had a search for lower electronic states. rev-vdW-DF2's also tested for a magnet, and the other methods have spin only where it found one. In a bond or a structure the slab's atoms are marked (s) and the layer's (l), and z is from the slab's highest atom under the layer alone. Atoms count as bonded within 1.22 times the sum of their covalent radii plus 0.1 Å, and hollows of different stacking aren't told apart. Wavenumbers are with the slab held still, so by the reduced mass the stretch of a bond to one of its atoms is too low, by up to about half where that atom is much the lighter. The layer is held still too, so the stretch of a heavy atom's bond to one of its light atoms can be several times too low. The layer's copies are spectators, and whatever the equation names is added to them. Every structure has that same count, which stay whole on the slab but are arranged anew, and its energy is taken against the layer alone, as its own search arranged it, which needn't be the lowest way. What is added can squeeze the spectators into the rest of a small cell, which can cost more than on a wide face at this coverage. Only a metal atom that is added, bare or in a complex, may bond to spectators, and not if one of its ligands is their like. Any other bond to one counts as another species, and so as another step. Whether such a layer would form, or last at a process's temperature, isn't tested here. Each reactant and product is at its lowest found, in a cell of its own with the whole layer.", "the_layer_alone_in_rev-vdW-DF2": {"copies_by_their_bonds": {"O to 2 Al and 2 Ru": 10, "O to 2 Al": 8, "O to 3 Al": 3, "O to 3 Al and 1 Ru": 1}, "copies_under_a_slab_atom": 10, "it_rebuilds_the_face": "It moves atoms of the slab by up to about 1.5 Å."}, "search": "The learned potential PET-MAD began 18 scans and 40 guesses with the bonds half made, tried tops in 80 further arrangements of the spectators, and refined the lowest. DFT tried 2 of its lowest paths, and a lower one may exist. Moves between sites, of the spectators too, are taken to be faster than the step.", "known_errors": ["Against 15 barriers of small molecules on Ru, Rh, Ir and NiAl, derived from measurements (three are those of functionals that match molecular beams, one of them RPBE), the mean absolute error was 0.41 eV (46% of the mean size) in rev-vdW-DF2, 0.50 (55%) in r²SCAN+rVV10, 0.35 (39%) in optB88-vdW and 0.16 (18%) in RPBE. On average rev-vdW-DF2 put the 7 from the gas 0.56 eV (77%) too low, the 5 splittings on the surface 0.29 eV (31%) too low and the 3 recombinations 0.28 eV (22%) too high. In rev-vdW-DF2, 29 differences between them of over 0.2 eV (0.87 on average) were 58% off, and 86% had the right sign. So rev-vdW-DF2 missed our pass mark (0.2 eV and 25%, with differences under 50% off and 85% right in sign). RPBE met it. Trends between faces are barely tested. No measured case had a halogen, a precursor or a large ligand, or was on Mo or a silicide.", "That check is of clean faces. Among spectators only two values were checked, water's binding among O on Ru and CO's barrier to burning among O on Rh (with 0.44 of a layer, against the measured 0.5), and the mean absolute error was 0.18 eV (20% of the mean size) in rev-vdW-DF2, 0.33 (37%) in r²SCAN+rVV10, 0.18 (21%) in optB88-vdW and 0.27 (30%) in RPBE. These are too few for a pass.", "A lower arrangement may exist. A fragment that is no step's reactant has seldom had such a start.", "Of 161 random states and tops on covered faces, a search twice as long from another seed found one lower by over 0.1 eV for 29 (18%), by 1.12 eV at most, and only a higher one for 25. It found one for 1 of the 2 that had none.", "In 14 random cases with no spin in the narrower cells, VASP's r²SCAN+rVV10 gave the saddles' heights over their two ends within 0.008 eV of this program's on average (1.0% of their mean size), and 0.04 eV at worst."], "outcome": "The top is a saddle that was converged on DFT's forces, with a negative curvature along its mode. DFT relaxations from its two sides gave the structures before and after it. Those could stop at 0.05 eV/Å, so either may be a shelf and no true minimum.", "top_above_the_reactants_eV": {"covered": {"rev-vdW-DF2": 2.8, "r²SCAN+rVV10": 2.9, "optB88-vdW": 2.84, "RPBE": 2.76, "range": "0.14 eV, 5% of their mean size (0.10 eV without RPBE)"}, "clean": {"rev-vdW-DF2": 0.96, "r²SCAN+rVV10": 1.02, "optB88-vdW": 0.99, "RPBE": 1.03}}, "top_above_the_products_eV": {"covered": {"rev-vdW-DF2": 2.16, "r²SCAN+rVV10": 2.26, "optB88-vdW": 2.23, "RPBE": 2.14, "range": "0.12 eV, 5% of their mean size (0.10 eV without RPBE)"}, "clean": {"rev-vdW-DF2": 0.89, "r²SCAN+rVV10": 0.73, "optB88-vdW": 1.06, "RPBE": 0.95}}, "reaction_energy_eV": {"covered": {"rev-vdW-DF2": 0.64, "r²SCAN+rVV10": 0.64, "optB88-vdW": 0.62, "RPBE": 0.61, "range": "0.03 eV, 5% of their mean size (0.02 eV without RPBE)", "signs": "agree"}, "clean": {"rev-vdW-DF2": 0.07, "r²SCAN+rVV10": 0.29, "optB88-vdW": -0.07, "RPBE": 0.08}}, "rise_of_the_top_from_the_clean_face_eV": {"rev-vdW-DF2": 0.66, "r²SCAN+rVV10": 0.15, "optB88-vdW": 0.59, "RPBE": 0.97, "range": "0.82 eV, 138% of their mean size (0.51 eV without RPBE)", "signs": "agree"}, "rates": {"about": "By transition-state theory, at kT/h over the highest in free energy of the top and the two sides, with no tunnelling, diffusion or count of equivalent paths. Where two fragments meet, a constant is per site, and is to be multiplied by both coverages. The adsorbate's atoms vibrate harmonically on a rigid slab, with imaginary modes and those under 50 cm⁻¹ raised to that, which understates the entropy of what is loosely bound. They leave out the layer's own vibrations and the entropy of its arrangements.", "°C": [200, 300, 400], "forward": {"rev-vdW-DF2_zero_point_change_to_the_top_eV": -0.12, "rev-vdW-DF2_prefactor_over_the_top_at_300_°C_per_s": "1.1e+13", "log10_rate_constant_per_s": {"rev-vdW-DF2": [-15.6, -10.5, -7.0], "r²SCAN+rVV10": [-16.7, -11.5, -7.8], "optB88-vdW": [-16.1, -10.9, -7.3], "RPBE": [-15.2, -10.2, -6.7], "range": [1.5, 1.3, 1.1], "range_without_RPBE": [1.1, 1.0, 0.8]}}, "backward": {"rev-vdW-DF2_zero_point_change_to_the_top_eV": -0.03, "rev-vdW-DF2_prefactor_over_the_top_at_300_°C_per_s": "9.5e+12", "log10_rate_constant_per_s": {"rev-vdW-DF2": [-9.7, -5.7, -2.9], "r²SCAN+rVV10": [-10.9, -6.7, -3.7], "optB88-vdW": [-10.5, -6.4, -3.4], "RPBE": [-9.6, -5.6, -2.8], "range": [1.3, 1.1, 0.9], "range_without_RPBE": [1.2, 1.0, 0.8]}}}, "in_rev-vdW-DF2": {"apart": {"OH*": "O to 2 Al", "H*": "H to 2 Ru", "O*": "O to 2 Al and 2 Ru"}, "along_the_path": {"before": {"eV_against_the_top_on_the_structures_mesh": -0.01, "parting_O1–H2_Å": 1.05, "bonded": "O to 2 Al and 1 Ru; H to 1 Ru"}, "top": {"eV_against_the_top_on_the_structures_mesh": 0.0, "parting_O1–H2_Å": 1.12, "bonded": "O to 2 Al and 2 Ru; H to 1 Ru"}, "after": {"eV_against_the_top_on_the_structures_mesh": -1.56, "parting_O1–H2_Å": 2.3, "bonded": "O to 2 Al and 2 Ru; H to 2 Ru"}}, "at_the_top": {"bonds_to_the_slab_Å": {"O1–Al(s)": [1.93, 2.0], "O1–Ru(s)": [2.2, 2.36], "H2–Ru(s)": [1.81]}, "own_bonds_Å": {"O1–H2": 1.12}, "bader_charge_e": -0.97, "bader_charges_e": {"O1": -1.32, "H2": 0.35}, "work_function_eV": {"the_layer_alone": 6.69, "with_it": 6.99}, "wavenumbers_cm-1": "197 384 409 646 988 1476", "to_the_nearest_spectators_Å": ["H2–O(l) 2.25", "O1–O(l) 2.60", "O1–O(l) 2.65"], "structure_Å": "O1 0.00 0.00 -1.24; H2 -0.95 -0.11 -1.82; Ru(s) -0.69 -1.59 -2.83; Ru(s) 1.06 1.18 -2.76; Al(s) -1.18 0.83 0.14; Al(s) 1.33 -1.20 -0.53; O(l) -2.24 1.64 -1.23; O(l) 1.94 0.00 0.50; O(l) -1.69 -0.69 0.68"}}, "doubts": ["Some of these results are doubtful; see the notes after them."], "notes_on_the_results": {"doubts": ["OH*, with the layer, moves an atom of the slab by about 1.39 Å, so it doesn't simply lie on the face as that was cut.", "In rev-vdW-DF2 2 of 3 starts of OH* didn't stay as they were. The lowest of those moved an atom of the surface by 2.1 Å, 0.47 eV below the given state, which may be short-lived.", "H*, with the layer, moves an atom of the slab by about 1.64 Å, so it doesn't simply lie on the face as that was cut.", "In rev-vdW-DF2 3 of 4 starts of H* didn't stay as they were. The lowest of those moved an atom of the surface by 2.2 Å, 0.74 eV below the given state, which may be short-lived.", "O*, with the layer, moves an atom of the slab by about 1.42 Å, so it doesn't simply lie on the face as that was cut.", "In rev-vdW-DF2 1 of 2 starts of O* didn't stay as they were. The lowest of those moved an atom of the surface by 2.2 Å, 0.00 eV above the given state.", "On a rigid slab the saddle has no imaginary mode, so its lowest one is left out of the rates.", "The top, with the layer, moves an atom of the slab by about 1.58 Å, so it doesn't simply lie on the face as that was cut."]}, "run_times": ["a search for a fragment's layers with the learned potential PET-MAD (109 atoms): 3,048 s on 16 vCPUs (AMD EPYC).", "anneals by molecular dynamics, and relaxations with a learned potential, and not DFT (106 atoms): 99 s on one shared H100.", "relaxations with a learned potential, and not DFT (106 atoms): 2 s on one shared H100.", "rev-vdW-DF2 relaxation of a slab in our DFT code, 5 runs (106 atoms): 50 to 205 s each on 16 vCPUs (AMD EPYC).", "rev-vdW-DF2 single point on a slab in our DFT code, with a search for lower electronic states, 3 runs (106 to 108 atoms): 62 to 336 s each on 16 vCPUs (AMD EPYC, Intel Xeon).", "a search for a fragment's poses with the learned potential PET-MAD (86 atoms): 77 s on 16 vCPUs (AMD EPYC).", "a search for a step's saddles with the learned potential PET-MAD, 2 runs (86 to 108 atoms): 589 to 1,038 s each on 16 vCPUs (AMD EPYC).", "a search for a fragment's poses among spectators with the learned potential PET-MAD (108 atoms): 660 s on 16 vCPUs (Intel Xeon).", "rev-vdW-DF2 search for a saddle and its ends in our DFT code, with the learned potential PET-MAD choosing the steps (108 atoms): 536 s on 16 vCPUs (AMD EPYC).", "r²SCAN+rVV10 single point on a slab in our DFT code, with a search for lower electronic states, 2 runs (106 to 108 atoms): 94 to 274 s each on 16 vCPUs (AMD EPYC, Intel Xeon).", "optB88-vdW single point on a slab in our DFT code, with a search for lower electronic states, 2 runs (106 to 108 atoms): 42 to 58 s each on 16 vCPUs (AMD EPYC, Intel Xeon).", "RPBE single point on a slab in our DFT code, with a search for lower electronic states, 2 runs (106 to 108 atoms): 39 to 62 s each on 16 vCPUs (AMD EPYC, Intel Xeon).", "rev-vdW-DF2 force constants of an adsorbate by finite differences in our DFT code (108 atoms): 335 s on 16 vCPUs (Intel Xeon)."]}